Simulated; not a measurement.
{"formula": "Tl2Te", "space_group": "C2/c", "property": "relaxed structure and ground state", "method": {"name": "OFR2", "program": "VASP 6.6.1", "in_general": "The crystal is relaxed with density functional theory in VASP, a plane-wave PAW code, using OFR2, a meta-GGA functional that takes the density's Laplacian in place of the orbitals' kinetic energy, with spin. DFT starts from a learned potential's guess (PET-MAD or PET-OMat) where that lies near the starting structure, and from the starting structure too where the guess goes far. A few collinear magnetic orders are tried wherever a moment survives, and the relaxation keeps the starting symmetry unless such an order lowers it. All this is at 0 K, for perfectly ordered crystals, without zero-point energy, spin–orbit coupling, a Hubbard U or long-range dispersion forces. VASP gives the energies, forces and stresses, and our own optimiser moves the atoms and the cell, with the stress corrected for the finite cutoff. In our tests 14 of 17 magnets with up to four atoms gave a result, for 4 to 38 core-hours each, and most larger ones hadn't after three hours on 16 CPUs. Its stress missed its energy's slope by enough to move the volumes of elemental H, Mn and Fe by 4 to 5%, and its forces on Zr were noisy by up to 0.08 eV/Å. Two elements that it doesn't take here converged in it to energies that seem too low by over 0.1 eV per atom, and a compound could do the same.", "caveats": ["Spin–orbit coupling, which is left out, may narrow or close this gap. In our tests on 202 insulators with thallium, pooled over methods from PBE and r²SCAN to hybrids and G₀W₀, it took 0.15 eV off the gap in the median, and up to 1.0.", "In our tests this functional took one or more elements, which it isn't run on, to energies that seem too low by over 0.1 eV per atom. A compound could do the same."]}, "structure": {"cell": {"a": 15.756, "b": 8.966, "c": 31.232, "beta": 100.1}, "sites": [["Tl", "8f", 0.0072, 0.2315, 0.1457], ["Tl", "8f", 0.0407, 0.2681, 0.8087], ["Tl", "8f", 0.0868, 0.1027, 0.5874], ["Tl", "8f", 0.0821, 0.4173, 0.9296], ["Tl", "8f", 0.106, 0.4345, 0.2407], ["Tl", "8f", 0.1338, 0.4701, 0.0374], ["Tl", "8f", 0.1384, 0.0762, -0.0001], ["Tl", "8f", 0.1479, 0.0504, 0.6966], ["Tl", "8f", 0.1966, 0.0914, 0.3124], ["Tl", "8f", 0.21, 0.2301, 0.4371], ["Tl", "8f", 0.2214, 0.2354, 0.1215], ["Te", "4e", 0, 0.0961, 0.25], ["Te", "8f", 0.0349, 0.2465, 0.4846], ["Te", "8f", 0.1014, 0.4225, 0.6293], ["Te", "8f", 0.1115, 0.0707, 0.8947], ["Te", "8f", 0.1605, 0.427, 0.3521], ["Te", "8f", 0.2323, 0.2563, 0.774]], "relaxed_in": "OFR2", "starting_structure": "a measured one from the Crystallography Open Database", "before_relaxation": {"space_group": "C2/c", "cell": {"a": 15.662, "b": 8.987, "c": 31.196, "beta": 100.76}, "sites": [["Tl", "8f", 0.0086, 0.2388, 0.1425], ["Tl", "8f", 0.0395, 0.2594, 0.8078], ["Tl", "8f", 0.083, 0.0902, 0.5849], ["Tl", "8f", 0.083, 0.4103, 0.9298], ["Tl", "8f", 0.1055, 0.4425, 0.2383], ["Tl", "8f", 0.1348, 0.4749, 0.036], ["Tl", "8f", 0.1456, 0.0757, 0.0003], ["Tl", "8f", 0.1486, 0.0452, 0.695], ["Tl", "8f", 0.195, 0.0964, 0.3124], ["Tl", "8f", 0.2144, 0.2439, 0.4379], ["Tl", "8f", 0.2205, 0.2372, 0.1204], ["Te", "4e", 0, 0.0988, 0.25], ["Te", "8f", 0.0317, 0.2437, 0.4825], ["Te", "8f", 0.1048, 0.41, 0.6284], ["Te", "8f", 0.1131, 0.0634, 0.895], ["Te", "8f", 0.1584, 0.434, 0.3511], ["Te", "8f", 0.2307, 0.2498, 0.774]]}}, "values": {"volume_Å3_per_atom": 32.91, "density_g_per_cm3": 9.02, "formation_energy_eV_per_atom": -0.317, "band_gap_eV": 0.6, "least_direct_gap_eV": 0.7, "magnetic_order": "none"}, "measured": ["Measured at 293 K: a = 15.662 Å, b = 8.987 Å, c = 31.196 Å and β = 100.76° (Černý et al., Acta Crystallographica C, 2002; COD 2012689). The relaxed volume is 0.7% larger. In the measured cell, the relaxed fractional coordinates put every atom within 0.15 Å of its measured place."], "notes_on_the_results": {"notes": ["Relaxed Tl₂Te: space group C2/c, 66 atoms in the primitive cell, 32.91 Å³ per atom, 9.02 g/cm³", "Neighbours: Tl1 has 4 Te at 3.18 to 3.52 Å and 3 Tl (1 at 3.55 and 2 at 3.59 Å) [TlTe₄, with angles of 84 to 150°; 1 more Te at 4.01 Å]. Tl2 and Tl5 have 5 Te at 3.17 to 3.75 Å and 4 Tl at 3.49 to 3.68 Å. Tl3 has 3 Te (1 at 3.14, 1 at 3.28 and 1 at 3.42 Å) and 6 Tl at 3.39 to 3.85 Å [2 more Te at 4.11 to 4.13 Å]. Tl4 has 5 Te at 3.14 to 3.83 Å and 8 Tl at 3.36 to 4.03 Å. Tl6, Tl7 and Tl10 have 3 Te at 3.15 to 3.36 Å and 4 Tl at 3.36 to 3.78 Å. Tl8 has 4 Te at 3.15 to 3.62 Å and 5 Tl at 3.41 to 3.79 Å [1 more Te at 3.94 Å]. Tl9 has 6 Te at 3.34 to 3.42 Å and 5 Tl at 3.78 to 4.03 Å [TlTe₆ octahedron, angles 86 to 92°]. Tl11 has 4 Te at 3.22 to 3.63 Å and 7 Tl at 3.46 to 3.99 Å. Te1 has 10 Tl (4 at 3.36, 4 at 3.50 and 2 at 3.75 Å). Te2 and Te3 have 8 Tl at 3.14 to 3.83 Å. Te4 and Te6 have 8 Tl at 3.15 to 3.46 Å. Te5 has 8 Tl at 3.17 to 3.62 Å.", "DFT ends in this structure both from the starting structure and from a learned potential's guess.", "Formation energy: −0.317 eV per atom, from hcp Tl (space group P6_3/mmc) and trigonal Te (space group P3_121).", "Magnetism: no moments survive from a start with parallel spins.", "Band gap (OFR2): 0.60 eV, indirect, from Γ to the zone-boundary point k = (1, 0, 0). The least direct gap is 0.70 eV, at Γ. Spin–orbit coupling, which is left out, may narrow or close this gap. In our tests on 202 insulators with thallium, pooled over methods from PBE and r²SCAN to hybrids and G₀W₀, it took 0.15 eV off the gap in the median, and up to 1.0. Here k is in the reciprocal axes of the conventional cell."]}, "run_times": {"this_calculation": ["The learned potential PET-MAD, first guess at the structure, which DFT may not use (66 atoms): 12 s on 4 vCPUs (Intel Xeon).", "VASP, OFR2 single point, 2 runs (66 atoms, 4 k-points, spin-polarised, light settings): 76 min to 2.0 h each on 16 vCPUs.", "The learned potential PET-OMat, finite-difference Hessian to precondition DFT's relaxation, 3 runs (66 atoms): 18 to 26 s each on 4 vCPUs, summing to 69 s.", "VASP, OFR2 relaxation, 3 runs (66 atoms): from 2.3 h (4 k-points, 4 steps) to 4.4 h (9 k-points, 5 steps) on 32 vCPUs (AMD EPYC), summing to 11 h.", "VASP, OFR2 single point with band energies (66 atoms, 12 k-points, bands at 57 k-points): 4.4 h on 32 vCPUs (AMD EPYC).", "Together these used 531 vCPU-hours."]}}